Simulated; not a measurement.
{"formula": "La2(CN2)3", "space_group": "C2/m", "property": "effective masses", "method": {"name": "r²SCAN without spin–orbit coupling or phonons, as the bare bands' conductivity masses, averaged over each edge's carriers at 300 K", "program": "The DFT code and BoltzTraP2 26.3.1", "known_error": "We have no test on bands as narrow as its holes', whose masses depend strongly on the functional, and whose real carriers often hop as small polarons, while in our tests the electrons' masses of 12 semiconductors were 8% off HSE06's."}, "notes": ["A carrier's mass is the harmonic mean over directions.", "The distance to the next band is the least at one k-point, among the states within 0.1 eV of the edge.", "Coordinates of k are in the reciprocal axes of the conventional cell.", "The remaining notes are on the crystal's structure and ground state.", "The gap in r²SCAN is typically 20 to 30% too narrow, by our tests."], "caution": "The crystal's structure or ground state is in some doubt; see the notes after the results.", "structure": {"cell": {"a": 15.159, "b": 4.085, "c": 5.368, "beta": 96.68}, "sites": [["La", "4i", 0.1352, 0, 0.5746], ["C", "2a", 0, 0, 0], ["C", "4i", 0.328, 0, 0.9052], ["N", "4i", 0.0103, 0, 0.2297], ["N", "4i", 0.3114, 0, 0.6735], ["N", "4i", 0.3415, 0, 0.1324]], "relaxed_in": "r²SCAN", "starting_structure": "a calculated one, made by putting other elements into a structure from the Materials Project or the Crystallography Open Database and relaxing it with the learned potential PET-OMat"}, "values": {"electron_mass_mₑ": 0.95, "electron_masses_by_direction_mₑ": {"at 3° from the normal to the ab plane": 0.44, "along b": 1.8, "at 3° from a": 2.9}, "electron_density_of_states_mass_mₑ": 2.0, "effective_density_of_conduction_states_at_300_K_per_cm3": 6.9e+19, "conduction_bottom_at": "near k = (1, 0.33, 0)", "distance_to_the_next_conduction_band_eV": 0.7, "hole_mass_mₑ": 3.4, "hole_masses_by_direction_mₑ": {"along c": 1.3, "normal to the bc plane": 16, "along b": 22}, "hole_density_of_states_mass_mₑ": 9.7, "effective_density_of_valence_states_at_300_K_per_cm3": 7.6e+20, "valence_top_at": "zone-boundary point k = (1, 0, 0)", "distance_to_the_next_valence_band_eV": 0.33}, "ground_state": {"method": "r²SCAN", "program": "dft", "energy_above_hull_meV_per_atom": 0, "magnetic_order": "none"}, "notes_on_the_results": {"notes": ["The remaining notes are on the crystal's structure and ground state.", "Learned potentials relaxed some other structures of this formula and put them higher, and DFT didn't calculate them, so one may still be lower."]}, "run_times": {"this_property": ["r²SCAN single point with band energies, 2 runs (11 atoms, 64 k-points): 7 s (bands at 1 k-point) and 10 s (bands at 94 k-points) on 4 vCPUs (AMD EPYC).", "r²SCAN single point with band energies, 4 runs (11 atoms, 64 k-points): from 8 s (bands at 265 k-points) to 9 s (bands at 320 k-points) on 16 vCPUs (AMD EPYC), summing to 34 s.", "BoltzTraP2, band interpolation and Boltzmann transport (11 atoms, 4 bands, 612 irreducible k-points): 7 s on 4 vCPUs (Intel Xeon).", "Together these used 11 vCPU-minutes."]}}